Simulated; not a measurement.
{"formula": "YInO3", "space_group": "P6_3cm", "property": "the electronic and static permittivities, Born charges and optical vibrations at Γ", "method": {"name": "the dielectric response, starting from the crystal as relaxed in r²SCAN+D4", "program": "our DFT code", "run_in": "r²SCAN+D4", "as_run": ["Our DFT code calculated the response to a field by perturbation theory in r²SCAN, and the vibrations at Γ from displacements in r²SCAN+D4, for the relaxed crystal."], "by_quantity": ["birefringence: r²SCAN, of the electrons alone, at long wavelengths; in size", "electronic permittivity: r²SCAN", "refractive index: r²SCAN, of the electrons alone, at long wavelengths"], "in_general": "Perturbation theory gives the electronic permittivity and, except in most magnets, the Born charges. Where it can't take the ground state's functional, another stands in. Harmonic vibrations give the ions' part. Against measurements, r²SCAN's electronic permittivity was typically 5% off (HSE06's 2%), at worst 31% high or 66% low, and the top frequency 3%. Across 120 crystals, r²SCAN's static permittivity was typically 4% off below 20, and 21% above. Our DFT code gives the electrons' response and force constants. A repeat uses VASP. Our own scripts take slopes where runs give only forces or Berry phases, impose symmetry and sum rules, find the modes, and apply Gonze and Lee's formulas."}, "notes": ["Our DFT code calculated the response to a field by perturbation theory in r²SCAN, and the vibrations at Γ from displacements in r²SCAN+D4, for the relaxed crystal."], "values": {"electronic_permittivity": "4.05 (in r²SCAN)", "static_permittivity": 12.5, "refractive_index": "2.012 (in r²SCAN)", "birefringence": "0.027 (in r²SCAN)", "lowest_optical_vibration_at_Γ_in_cm⁻¹": 76, "highest_vibration_at_Γ_without_the_longitudinal_shift_in_cm⁻¹": 645, "highest_vibration_at_Γ_with_the_longitudinal_shift_in_cm⁻¹": 655}, "structure": {"cell": {"a": 6.274, "c": 12.248}, "sites": [["Y", "2a", 0, 0, 0], ["Y", "4b", "1/3", "2/3", 0.0358], ["In", "6c", 0.3334, 0, 0.2703], ["O", "2a", 0, 0, 0.3024], ["O", "4b", "1/3", "2/3", 0.2422], ["O", "6c", 0.3057, 0, 0.0992], ["O", "6c", 0.3625, 0, 0.4398]], "relaxed_in": "r²SCAN+D4", "starting_structure": "a measured one from the Crystallography Open Database"}, "notes_on_the_results": {"notes": ["Electronic permittivity ε∞, with the ions held: 4.01 in the plane of a and b and 4.12 along c, with a mean of 4.05. Well below the gap and above the vibrations, the mean gives a refractive index of 2.012, and the birefringence is 0.027, with the higher index for a field along c.", "Born charges in e, as means over directions, with their range over an element's sites: Y +3.74 to +3.75, In +3.09, O −2.36 to −2.16.", "Static permittivity, with the ions free and the cell held: 12.5 in the plane of a and b and 12.4 along c, with a mean of 12.5. Of the 8.44 that the ions add to the mean, 4.78 comes from the vibration at 290 cm⁻¹ (kinetic energy 81% O and 16% Y), 0.78 from that at 331 cm⁻¹ (59% O and 35% In) and 0.76 from that at 217 cm⁻¹ (70% O and 26% Y). The lowest vibration that adds 0.1 or more is at 158 cm⁻¹ (94% Y), and adds 0.21. The polar vibrations' mean frequency, weighted by what each adds and taken over inverse squares, is 285 cm⁻¹.", "Optical vibrations at Γ, without the longitudinal shift, run from 76 to 645 cm⁻¹, and number 87. The lowest one's kinetic energy is 64% In, 24% Y and 12% O, and the highest one's 90% O. With the field that a long polar wave brings, the highest frequency in any direction is 655 cm⁻¹, and that vibration's kinetic energy is 86% O."]}, "run_times": {"this_calculation": ["Our DFT code, r²SCAN+D4 finite-difference Γ-point phonons with their ground state (30 atoms, 75 k-points): 3.0 min on 16 vCPUs (AMD EPYC).", "Our DFT code, r²SCAN DFPT permittivity and Born charges with their ground state (30 atoms, 75 k-points, further k-points of its own for the field's response): 22 s on 16 vCPUs (AMD EPYC).", "Together these used 55 vCPU-minutes."]}}